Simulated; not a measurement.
{"formula": "MgTe", "space_group": "Fm-3m", "property": "refractive index and optical absorption", "method": {"name": "r²SCAN with spin–orbit coupling, by independent particles, with the shift that would give HSE06's gap without the coupling, and without excitons, local fields or phonons", "program": "dft", "known_error": "In our tests it missed 15 measured gaps of compounds of Tl, Pb or Bi by 0.4 eV on average, mostly too low, and eight refractive indices were 4% too high."}, "notes": ["Each transition is smeared by 0.1 eV, which limits how well an onset is placed.", "The onsets share the error of HSE06's gap. In our tests on 150 semiconductors to which it gave 1 to 4 eV, HSE06 missed the measured gap by 0.3 eV on average, and was up to about 1 eV too narrow in ionic ones.", "The remaining notes are on the crystal's structure and ground state.", "Without spin–orbit coupling, a narrow gap in r²SCAN+rVV10 of a compound of Sb, Te, Hg or Tl can be too wide as well as too narrow.", "With spin–orbit coupling a gap in r²SCAN+rVV10 is usually too narrow, so it needn't be nearer the real one than the gap without."], "caution": "Some of these results are doubtful; see the notes after them.", "structure": {"cell": {"a": 5.926}, "sites": [["Mg", "4a", 0, 0, 0], ["Te", "4b", 0.5, 0.5, 0.5]], "relaxed_in": "r²SCAN+rVV10", "starting_structure": "a calculated one from the Materials Project"}, "values": {"refractive_index_at_long_wavelengths": 2.75, "electronic_permittivity": 7.59, "refractive_index_at_589_nm": 3.01, "abbe_number": null, "onset_of_direct_absorption_at_1_per_μm_eV": 2.89, "onset_above_band_gap_eV": 2.09, "onset_of_direct_absorption_at_10_per_μm_eV": 3.28, "direct_absorption_at_589_nm_per_μm": 0, "efficiency_of_an_ideal_solar_cell_0.5_μm_thick_by_direct_absorption_percent": 1.0}, "ground_state": {"method": "r²SCAN+rVV10", "program": "dft", "energy_above_hull_meV_per_atom": 36, "magnetic_order": "none"}, "notes_on_the_results": {"notes": ["Every transition is moved up by 0.20 eV, which without the coupling would make the least direct gap 3.10 eV, as in HSE06. The coupling narrows r²SCAN's least direct gap by 0.20 eV, to 2.69 eV, which the shift makes 2.89 eV. It narrows r²SCAN's band gap by 0.28 eV, and the same change turns the 1.08 eV in HSE06 into 0.80 eV.", "Up to 10 eV, the mean ε₂, smoothed, has peaks of 20 at 4.9 eV and 14 at 6.0 eV.", "The index rises by 0.2343 from 656 to 486 nm, for an Abbe number of 8.6, which doesn't count, since with phonons the crystal would absorb some of that light across its indirect gap.", "Sunlight (AM1.5G) offers 54.5 mA/cm² above the band gap of 0.80 eV, of which a film 500 nm thick on a mirror, with no reflection at its front, absorbs 2.4 by direct transitions. With only the radiative loss of a perfect absorber with that gap, a film's efficiency would be 1.0%. With so indirect a gap a real film also absorbs with a phonon's help, as silicon does, and could be far more efficient.", "Without the coupling, by the same functional and shift, absorption would reach 1 per μm at 3.10 eV, which is 2.02 eV above its band gap of 1.08 eV; the index at 589 nm would be 2.99; a film's efficiency would be 0.9%.", "The remaining notes are on the crystal's structure and ground state.", "The crystal lies 36 meV per atom above another structure of this formula, a measured one (COD 1538744) in space group P6_3mc."]}, "run_times": {"this_property": ["r²SCAN single point, 2 runs (2 atoms): 6 s (6×6×6 k-mesh) and 7 s (9×9×9 k-mesh) on 4 vCPUs (AMD EPYC).", "r²SCAN single point with band energies, 2 runs (2 atoms, 6×6×6 k-mesh): 6 s (bands at 46 k-points) and 6 s (bands at 15 k-points) on 4 vCPUs (AMD EPYC).", "HSE06 single point with band energies, 2 runs (2 atoms, 7×7×7 k-mesh): 8 s (bands at 1 k-point) and 11 s (bands at 3 k-points) on 16 vCPUs (AMD EPYC).", "r²SCAN+SOC single point with band energies (2 atoms, 6×6×6 k-mesh, with a search for the band edges over many further k-points): 6 s on 4 vCPUs (AMD EPYC).", "r²SCAN+SOC single point with independent-particle optics (2 atoms, 8×8×8 k-mesh, 40×40×40 k-mesh for the optics, 22 empty bands): 2.0 min on 16 vCPUs (AMD EPYC).", "r²SCAN single point with independent-particle optics, 2 runs (2 atoms, 11 empty bands): 6 s (7×7×7 k-mesh) and 56 s (8×8×8 k-mesh, 40×40×40 k-mesh for the optics) on 4 vCPUs (AMD EPYC).", "Together these used 44 vCPU-minutes."]}}